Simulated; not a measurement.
{"formula": "SrSn(IO3)6", "space_group": "R-3", "property": "relaxed structure and formation energy", "method": {"name": "r²SCAN", "program": "our DFT code", "known_error": "On oxides and halides in our tests, it missed measured formation enthalpies by 0.07 eV per atom and volumes by 1% on average. Its competing phases and elements may have used any of our builds. Put on one zero, their energies agreed within 0.13 meV per atom in nine of ten, but about one magnetic run in fifty ended in another state."}, "notes": ["A learned potential took the relaxation's first steps, and DFT finished it. No distortion of lower symmetry was looked for, except any that an order of spins or orbitals brings, so the crystal may be unstable against one.", "The values with spin–orbit coupling rest on a further run, with no atom moved. All the others leave it out. In our tests on six compounds, our DFT code and VASP differed by 0.01 eV per atom on average in the coupling's effect on the formation energy.", "The hull is built from a list of measured and predicted phases of these elements, in the same method. Most of those were relaxed by a learned potential and then loosely by DFT, which in a few left the potential's cell as it was.", "A label such as O1 counts that element's sites, in the structure's order.", "Our list of phases has no other structure of this formula, so none was compared.", "The gap in r²SCAN is typically 20 to 30% too narrow, by our tests."], "structure": {"cell": {"a": 10.877, "c": 11.068}, "sites": [["Sr", "3a", 0, 0, 0], ["Sn", "3b", 0, 0, 0.5], ["I", "18f", 0.0414, 0.2692, 0.7167], ["O", "18f", 0.0536, 0.5431, 0.7194], ["O", "18f", 0.0624, 0.8634, 0.8008], ["O", "18f", 0.0541, 0.8767, 0.3954]], "relaxed_in": "r²SCAN", "before_relaxation": {"source": "a calculated one from the Open Quantum Materials Database", "space_group": "R-3", "cell": {"a": 10.693, "c": 10.888}, "sites": [["Sr", "3a", 0, 0, 0], ["Sn", "3b", 0, 0, 0.5], ["I", "18f", 0.0382, 0.2744, 0.7218], ["O", "18f", 0.0535, 0.5442, 0.7229], ["O", "18f", 0.0619, 0.8624, 0.8045], ["O", "18f", 0.062, 0.8779, 0.3923]]}}, "values": {"formation_energy_eV_per_atom": -0.741, "energy_above_hull_meV_per_atom": 0, "cohesive_energy_eV_per_atom": 3.19, "band_gap_eV": 3.6, "gap_is_direct": false, "least_direct_gap_eV": 3.65, "density_g_per_cm3": 5.52, "volume_Å3_per_atom": 14.54, "magnetic_order": "none", "formation_energy_with_spin_orbit_eV_per_atom": -0.725, "band_gap_with_spin_orbit_eV": 3.57, "least_direct_gap_with_spin_orbit_eV": 3.62, "dimensions_of_bonding": 3, "is_polar": false, "nearest_neighbours_Å": {"I–O": 1.8, "Sn–O": 2.07, "Sr–O": 2.71}, "neighbours": {"Sr": "12 O (6 at 2.71 and 6 at 2.92 Å) [SrO₁₂ icosahedron]", "Sn": "6 O at 2.07 Å [SnO₆ octahedron]", "I": "3 O (1 at 1.80, 1 at 1.82 and 1 at 1.87 Å) [IO₃ trigonal pyramid]", "O1": "1 I at 1.80 Å and 1 Sr at 2.71 Å", "O2": "1 I at 1.82 Å and 1 Sr at 2.92 Å", "O3": "1 I at 1.87 Å and 1 Sn at 2.07 Å (I–O–Sn 135°)"}, "lowest_mixture_of_other_formulas": [{"formula": "Sn(IO3)4", "space_group": "P-1", "share_of_atoms": 0.654, "formation_energy_eV_per_atom": -0.516}, {"formula": "Sr(IO3)2", "space_group": "P-1", "share_of_atoms": 0.346, "formation_energy_eV_per_atom": -1.135}], "energy_above_that_mixture_meV_per_atom": -11}, "notes_on_the_results": {"notes": ["Through its 12 O, Sr shares corners with 12 I. Through its 6 O, Sn shares corners with 6 I. Through its 3 O, I shares corners with 2 Sr and 1 Sn.", "The formation energy is relative to fcc Sr (ferromagnetic in r²SCAN, unlike the real metal; the moments lower that metal by about 8 meV per Sr atom), grey Sn, solid I₂ and O₂ molecules.", "The relaxed crystal is itself among the listed phases, one from OQMD.", "No moments survive from a start with parallel spins.", "The band gap is indirect, from a point near k = (0.19, 0.23, 0.45) to a point near k = (0, 0, 0.74). At their nearest, the two edges' k-points lie 0.29 Å⁻¹ apart. The least direct gap lies at a point near k = (0, 0.08, 0.67). Here k is in the reciprocal axes of the conventional cell."]}, "run_times": {"relaxation_and_ground_state": ["The learned potential PET-MAD, first guess at the structure, which DFT may not use (26 atoms): 12 s on 4 vCPUs (Intel Xeon).", "Our DFT code, r²SCAN single point, 2 runs (26 atoms): 12 s (54 k-points, spin-polarised) and 12 s (5×5×5 k-mesh) on 16 vCPUs (Intel Xeon).", "Our DFT code, r²SCAN single point (26 atoms, 3×3×3 k-mesh): 17 s on 4 vCPUs (Intel Xeon).", "Our DFT code, r²SCAN relaxation (26 atoms, 54 k-points, 7 steps): 18 s on 16 vCPUs (Intel Xeon).", "Our DFT code, r²SCAN single point with band energies, 3 runs (26 atoms, 32 k-points): from 9 s (bands at 37 k-points) to 15 s (bands at 23 k-points) on 16 vCPUs (Intel Xeon), summing to 35 s.", "Our DFT code, r²SCAN+SOC single point with band energies (26 atoms, 3×3×3 k-mesh, bands at 12 k-points): 22 s on 16 vCPUs (Intel Xeon).", "Together these used 28 vCPU-minutes."]}}